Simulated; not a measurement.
{"formula": "AuGe", "space_group": "Fddd", "property": "relaxed structure and formation energy", "method": {"name": "r²SCAN", "program": "dft", "known_error": "On alloys and other crystals with few anions or none in our tests, it missed measured formation enthalpies by 0.05 eV per atom and volumes by 1.5% on average. Its competing phases and elements may have used any of our builds. Put on one zero, their energies agreed within 0.13 meV per atom in nine of ten, but about one magnetic run in fifty ended in another state."}, "notes": ["A learned potential took the relaxation's first steps, and DFT finished it. No distortion of lower symmetry was looked for, except any that an order of spins or orbitals brings, so the crystal may be unstable against one.", "The values with spin–orbit coupling rest on a further run, with no atom moved. All the others leave it out.", "The hull is built from a list of measured and predicted phases of these elements, in the same method. Most of those were relaxed by a learned potential and then loosely by DFT, which in a few left the potential's cell as it was.", "In our tests the cohesive energies of 22 transition metals missed by 0.4 eV per atom on average, and a compound carries its elements' errors in proportion.", "The states at the Fermi level are averaged over about 0.1 eV.", "The formation energy is relative to fcc Au and diamond Ge."], "values": {"formation_energy_eV_per_atom": 0.14, "energy_above_hull_meV_per_atom": 140, "cohesive_energy_eV_per_atom": 3.51, "band_gap_eV": 0.0, "states_at_fermi_level_per_eV_per_atom": 0.42, "unenhanced_sommerfeld_coefficient_mJ_per_K2_per_mol_of_atoms": 0.98, "density_g_per_cm3": 11.79, "volume_Å3_per_atom": 18.98, "magnetic_order": "none", "formation_energy_with_spin_orbit_eV_per_atom": 0.131, "band_gap_with_spin_orbit_eV": 0.0, "states_at_fermi_level_with_spin_orbit_per_eV_per_atom": 0.43, "dimensions_of_bonding": 3, "is_polar": false, "nearest_neighbours_Å": {"Au–Ge": 2.63}, "neighbours": {"Au": "6 Ge (2 at 2.63, 2 at 2.73 and 2 at 2.75 Å) and 1 Au at 2.94 Å", "Ge": "6 Au (2 at 2.63, 2 at 2.73 and 2 at 2.75 Å) [octahedron, angles 65 to 98°]"}, "shortest_distances_of_other_pairs_Å": {"Ge–Ge": 3.46}, "lowest_mixture_of_other_formulas": [{"formula": "Au", "share_of_atoms": 0.5}, {"formula": "Ge", "share_of_atoms": 0.5}], "energy_above_that_mixture_meV_per_atom": 140}, "structure": {"origin_choice": 2, "cell": {"a": 6.91, "b": 8.06, "c": 10.905}, "sites": [["Au", "16e", 0.3376, 0.125, 0.125], ["Ge", "16f", 0.125, 0.4106, 0.125]], "relaxed_in": "r²SCAN", "before_relaxation": {"source": "a calculated one from the Alexandria database", "space_group": "Fddd", "origin_choice": 2, "cell": {"a": 7.004, "b": 8.205, "c": 10.952}, "sites": [["Au", "16e", 0.3353, 0.125, 0.125], ["Ge", "16f", 0.125, 0.4118, 0.125]]}}, "notes_on_the_results": {"notes": ["Another structure of this formula, one built by analogy with a form of AuSn, in space group P6_3/mmc, lies 23 meV per atom below the crystal. That structure has a formation energy of 0.116 eV per atom and 19.7 Å³ per atom, and is listed with 4 atoms in its primitive cell. On its own mesh of k-points, that structure's gap is zero in r²SCAN.", "No lower state came from starting with parallel spins."]}, "run_times": {"relaxation_and_ground_state": ["The learned potential PET-MAD, first guess at the structure, which DFT may not use (8 atoms): 10 s on 4 vCPUs (AMD EPYC).", "r²SCAN single point, 5 runs (8 atoms): from 11 s (200 k-points, spin-polarised, light settings) to 46 s (588 k-points) on 4 vCPUs (Intel Xeon), summing to 2.1 min.", "r²SCAN relaxation (8 atoms, 245 k-points, 5 steps): 5 s on 16 vCPUs (AMD EPYC).", "r²SCAN single point with band energies (8 atoms, 288 k-points, bands at 251 k-points): 8 s on 16 vCPUs (AMD EPYC).", "r²SCAN single point with density of states (8 atoms, 147 k-points, 1,176-point k-mesh for the density of states): 9 s on 16 vCPUs (AMD EPYC).", "r²SCAN+SOC single point with density of states (8 atoms, 147 k-points, 1,176-point k-mesh for the density of states): 31 s on 16 vCPUs (Intel Xeon).", "Together these used 23 vCPU-minutes."]}}